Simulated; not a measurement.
{"formula": "BaCaPd2P2", "space_group": "P-3m1", "property": "electric field gradients and quadrupole couplings", "method": {"name": "r²SCAN", "program": "dft", "known_error": "In our tests on 74 crystals, 83 quadrupole couplings of various elements lay typically 10% from the measured ones, and within 25% four times in five, though small ones can be far off."}, "notes": ["The gradients are for atoms at rest. Vzz is the tensor's principal value of largest size. A coupling is the size of eQVzz/h, for the isotope's tabulated quadrupole moment Q (Stone, IAEA, INDC(NDS)-0833, 2021)."], "caution": "Some of these results are doubtful; see the notes after them.", "values": {"sites": {"Ba": {"Vzz_1e21_V_per_m2": -11.3, "asymmetry": 0.0, "Vzz_axis": "along c", "isotope": "137Ba", "quadrupole_coupling_size_MHz": 64.6, "highest_NQR_line_MHz": 32.3}, "Ca": {"Vzz_1e21_V_per_m2": -0.74, "asymmetry": 0.0, "isotope": "43Ca", "quadrupole_coupling_size_MHz": 0.725, "highest_NQR_line_MHz": 0.155}, "Pd": {"Vzz_1e21_V_per_m2": null}, "P": {"Vzz_1e21_V_per_m2": -4.44, "asymmetry": 0.0}}}, "structure": {"cell": {"a": 4.138, "c": 8.922}, "sites": [["Ba", "1a", 0, 0, 0], ["Ca", "1b", 0, 0, 0.5], ["Pd", "2d", "1/3", "2/3", 0.273], ["P", "2d", "1/3", "2/3", 0.7301]], "relaxed_in": "r²SCAN", "starting_structure": "a calculated one from the Alexandria database"}, "ground_state": {"method": "r²SCAN", "program": "dft", "energy_above_hull_meV_per_atom": 29, "magnetic_order": "none"}, "notes_on_the_results": {"notes": ["In 10²¹ V/m², Vzz comes out as +7.45 (asymmetry 0.00) at Pd. That isn't given as a value, since it's what is left of large parts that cancel, on which our codes have disagreed.", "At Ca and P, a coarser mesh of k-points may change the gradient by up to a quarter, or by 0.04 × 10²¹ V/m² where it is small."]}, "run_times": {"this_property": ["r²SCAN single point with electric field gradients (6 atoms, 3,087 k-points): 9 s on 16 vCPUs (AMD EPYC).", "r²SCAN single point with electric field gradients (6 atoms, 1,575 k-points): 15 s on 4 vCPUs (AMD EPYC).", "Together these used 3.4 vCPU-minutes."]}}